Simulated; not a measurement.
{"material": "amorphous Ge₀.₈B₀.₂O₁.₉ on GaN", "family": "amorphous insulators on GaN and silicon carbide", "design": {"channel": "GaN", "host": "Ge", "guest": "B", "share": 0.2, "nitrogen": 0}, "what": "one periodic stack of amorphous Ge₀.₈B₀.₂O₁.₉ and GaN(0001), with two interfaces", "formula": "Ga120B8Ge32H18N120O85", "method": "Quenched from the melt with the learned potential PET-MAD, and partly relaxed in r²SCAN with the channel's inner planes held. The barriers use this stack's line-up, HSE06 edges for the channel, and dielectric-dependent PBE0 edges for the vibrating glass. The channel is two mirrored halves, whose backs are capped with hydrogen and face each other across a gap.", "check_against_measurements": {"summary": "Barriers for holes were compared with 18 photoemission values from three groups, mostly of simple oxides on GaN. A change of insulator within one group's values was 0.63 eV off, against 1.03 eV for predicting no change, but among the metal oxides alone it was hardly better than predicting no change. Barriers for electrons failed the same check (1.6 eV off, no better than no change), and oxynitrides, the interface's own dipole and the other properties are unchecked.", "properties": {"barrier for holes": {"bar": "missed, with an error in a change of 0.63 eV, where 0.5 was allowed and predicting no change gives 1.03", "least_change_taken_as_resolved": "0.65 eV"}}, "failed": {"barrier for electrons": "an error in a change of 1.63 eV, against a bar of 0.50 and 1.60 for predicting no change"}}, "known_limit": "Against 12 measured cases on GaN and SiC, ten of this method's conduction edges were within about 0.8 eV, as often high as low. MgO's was about 3 eV too low, and that of an oxide of Al and Ti 1.5 eV too high. So a change in the barrier for electrons between insulators was no better than predicting none.", "caveats": ["By our own rule, a cell is partly crystallised if its cations' strongest Bragg peak is over half a perfect crystal's. Glassy ones have 0.15 to 0.4 of it, and some lie between.", "The hybrid's gaps of these glasses can miss those of real films by about 2 eV either way. Silica's is 9.9 eV against a measured 8.9 (Afanas'ev and Stesmans, 2000), and MgO's barriers on GaN are 2.3 eV for holes and 0.1 for electrons, against a measured 1.2 and 2.8 (Supardan and colleagues, 2019)."], "quench_ps": 13.8, "partly_crystallised": false, "strongest_bragg_peak_of_the_cations": 0.201, "barriers_ev": {"electrons": 2.31, "holes": 1.864}, "r2scan_gap_at_one_k_point_ev": 2.031, "largest_force_left_ev_angstrom": 0.145, "structure_from_learned_potential": {"lattice_angstrom": [[9.567, 5.524, 0.0], [-9.567, 5.524, 0.0], [0.0, 0.0, 48.121]], "sites_fractional": [["Ga", 0.0001, 0.4998, 0.5829], ["Ga", 0.1679, 0.8327, 0.5828], ["Ga", 0.001, 0.0025, 0.5801], ["Ga", 0.1668, 0.332, 0.5833], ["Ga", 0.3353, 0.6725, 0.5833], ["Ga", 0.3311, 0.1618, 0.582], ["Ga", 0.4956, 0.4912, 0.5835], ["Ga", 0.6676, 0.8235, 0.5859], ["Ga", 0.4983, 0.9976, 0.5858], ["Ga", 0.6678, 0.3327, 0.5806], ["Ga", 0.8352, 0.6658, 0.5808], ["Ga", 0.8374, 0.1672, 0.5832], ["N", 0.1654, 0.666, 0.5696], ["N", 0.3345, 0.9971, 0.5697], ["N", 0.1684, 0.168, 0.5687], ["N", 0.3333, 0.5016, 0.5714], ["N", 0.5087, 0.8371, 0.5706], ["N", 0.4971, 0.3276, 0.5688], ["N", 0.6623, 0.6571, 0.5698], ["N", 0.8297, 0.9966, 0.5706], ["N", 0.6694, 0.164, 0.5706], ["N", 0.8366, 0.5008, 0.5684], ["N", 0.0022, 0.8355, 0.5685], ["N", 0.0023, 0.3331, 0.5696], ["Ga", 0.1664, 0.6666, 0.5292], ["Ga", 0.334, 0.9994, 0.5293], ["Ga", 0.1673, 0.1672, 0.5285], ["Ga", 0.3335, 0.5007, 0.5298], ["Ga", 0.5021, 0.8349, 0.5301], ["Ga", 0.4996, 0.3328, 0.5287], ["Ga", 0.6657, 0.6656, 0.5293], ["Ga", 0.8315, 0.999, 0.5294], ["Ga", 0.6666, 0.1652, 0.5296], ["Ga", 0.8344, 0.5004, 0.5285], ["Ga", 0.0009, 0.8336, 0.5285], ["Ga", 0.0003, 0.3334, 0.5292], ["N", 0.0, 0.5, 0.5158], ["N", 0.1667, 0.8333, 0.5158], ["N", 0.0, 0.0, 0.5158], ["N", 0.1667, 0.3333, 0.5158], ["N", 0.3333, 0.6667, 0.5158], ["N", 0.3333, 0.1667, 0.5158], ["N", 0.5, 0.5, 0.5158], ["N", 0.6667, 0.8333, 0.5158], ["N", 0.5, 0.0, 0.5158], ["N", 0.6667, 0.3333, 0.5158], ["N", 0.8333, 0.6667, 0.5158], ["N", 0.8333, 0.1667, 0.5158], ["Ga", 0.0, 0.5, 0.4751], ["Ga", 0.1667, 0.8333, 0.4751], ["Ga", 0.0, 0.0, 0.4751], ["Ga", 0.1667, 0.3333, 0.4751], ["Ga", 0.3333, 0.6667, 0.4751], ["Ga", 0.3333, 0.1667, 0.4751], ["Ga", 0.5, 0.5, 0.4751], ["Ga", 0.6667, 0.8333, 0.4751], ["Ga", 0.5, 0.0, 0.4751], ["Ga", 0.6667, 0.3333, 0.4751], ["Ga", 0.8333, 0.6667, 0.4751], ["Ga", 0.8333, 0.1667, 0.4751], ["N", 0.1667, 0.6667, 0.4618], ["N", 0.3333, 1.0, 0.4618], ["N", 0.1667, 0.1667, 0.4618], ["N", 0.3333, 0.5, 0.4618], ["N", 0.5, 0.8333, 0.4618], ["N", 0.5, 0.3333, 0.4618], ["N", 0.6667, 0.6667, 0.4618], ["N", 0.8333, 1.0, 0.4618], ["N", 0.6667, 0.1667, 0.4618], ["N", 0.8333, 0.5, 0.4618], ["N", 0.0, 0.8333, 0.4618], ["N", 1.0, 0.3333, 0.4618], ["Ga", 0.1667, 0.6667, 0.4211], ["Ga", 0.3333, 1.0, 0.4211], ["Ga", 0.1667, 0.1667, 0.4211], ["Ga", 0.3333, 0.5, 0.4211], ["Ga", 0.5, 0.8333, 0.4211], ["Ga", 0.5, 0.3333, 0.4211], ["Ga", 0.6667, 0.6667, 0.4211], ["Ga", 0.8333, 1.0, 0.4211], ["Ga", 0.6667, 0.1667, 0.4211], ["Ga", 0.8333, 0.5, 0.4211], ["Ga", 0.0, 0.8333, 0.4211], ["Ga", 1.0, 0.3333, 0.4211], ["N", 0.0, 0.5, 0.4078], ["N", 0.1667, 0.8333, 0.4078], ["N", 0.0, 0.0, 0.4078], ["N", 0.1667, 0.3333, 0.4078], ["N", 0.3333, 0.6667, 0.4078], ["N", 0.3333, 0.1667, 0.4078], ["N", 0.5, 0.5, 0.4078], ["N", 0.6667, 0.8333, 0.4078], ["N", 0.5, 0.0, 0.4078], ["N", 0.6667, 0.3333, 0.4078], ["N", 0.8333, 0.6667, 0.4078], ["N", 0.8333, 0.1667, 0.4078], ["Ga", 0.0, 0.5, 0.3672], ["Ga", 0.1667, 0.8333, 0.3672], ["Ga", 0.0, 0.0, 0.3672], ["Ga", 0.1667, 0.3333, 0.3672], ["Ga", 0.3333, 0.6667, 0.3672], ["Ga", 0.3333, 0.1667, 0.3672], ["Ga", 0.5, 0.5, 0.3672], ["Ga", 0.6667, 0.8333, 0.3672], ["Ga", 0.5, 0.0, 0.3672], ["Ga", 0.6667, 0.3333, 0.3672], ["Ga", 0.8333, 0.6667, 0.3672], ["Ga", 0.8333, 0.1667, 0.3672], ["N", 0.1667, 0.6667, 0.3539], ["N", 0.3333, 1.0, 0.3539], ["N", 0.1667, 0.1667, 0.3539], ["N", 0.3333, 0.5, 0.3539], ["N", 0.5, 0.8333, 0.3539], ["N", 0.5, 0.3333, 0.3539], ["N", 0.6667, 0.6667, 0.3539], ["N", 0.8333, 1.0, 0.3539], ["N", 0.6667, 0.1667, 0.3539], ["N", 0.8333, 0.5, 0.3539], ["N", 0.0, 0.8333, 0.3539], ["N", 1.0, 0.3333, 0.3539], ["H", 0.3333, 1.0, 0.3327], ["H", 0.1667, 0.1667, 0.3327], ["H", 0.3333, 0.5, 0.3327], ["H", 0.5, 0.8333, 0.3327], ["H", 0.6667, 0.6667, 0.3327], ["H", 0.6667, 0.1667, 0.3327], ["H", 0.8333, 0.5, 0.3327], ["H", 0.0, 0.8333, 0.3327], ["H", 1.0, 0.3333, 0.3327], ["Ga", 0.005, 0.5013, 0.001], ["Ga", 0.1649, 0.8397, 0.0008], ["Ga", 0.9936, 0.0022, 0.0], ["Ga", 0.1669, 0.3352, 0.998], ["Ga", 0.3296, 0.6697, 0.0007], ["Ga", 0.3299, 0.1677, 0.0015], ["Ga", 0.504, 0.5056, 0.0012], ["Ga", 0.6631, 0.8337, 0.0006], ["Ga", 0.4984, 0.0009, 0.001], ["Ga", 0.6653, 0.3333, 0.0019], ["Ga", 0.8335, 0.6682, 0.0], ["Ga", 0.8317, 0.1706, 0.9997], ["N", 0.1662, 0.673, 0.0138], ["N", 0.333, 0.0036, 0.0135], ["N", 0.1636, 0.168, 0.013], ["N", 0.3334, 0.5037, 0.0122], ["N", 0.4955, 0.8327, 0.0142], ["N", 0.4992, 0.334, 0.014], ["N", 0.6699, 0.6708, 0.0139], ["N", 0.8278, 0.0026, 0.0132], ["N", 0.6646, 0.168, 0.0137], ["N", 0.8343, 0.4988, 0.0126], ["N", 0.9971, 0.8373, 0.0137], ["N", 0.0016, 0.3323, 0.0135], ["Ga", 0.167, 0.6678, 0.0543], ["Ga", 0.3335, 0.0003, 0.0541], ["Ga", 0.1658, 0.167, 0.0537], ["Ga", 0.3329, 0.5002, 0.0535], ["Ga", 0.4995, 0.833, 0.0543], ["Ga", 0.4999, 0.3332, 0.0544], ["Ga", 0.6676, 0.6677, 0.0542], ["Ga", 0.8326, 0.0004, 0.0537], ["Ga", 0.6668, 0.1665, 0.0542], ["Ga", 0.8339, 0.5001, 0.0539], ["Ga", 0.9996, 0.8342, 0.054], ["Ga", 0.0005, 0.3325, 0.0538], ["N", 0.0, 0.5, 0.0673], ["N", 0.1667, 0.8333, 0.0673], ["N", 0.0, 0.0, 0.0673], ["N", 0.1667, 0.3333, 0.0673], ["N", 0.3333, 0.6667, 0.0673], ["N", 0.3333, 0.1667, 0.0673], ["N", 0.5, 0.5, 0.0673], ["N", 0.6667, 0.8333, 0.0673], ["N", 0.5, 0.0, 0.0673], ["N", 0.6667, 0.3333, 0.0673], ["N", 0.8333, 0.6667, 0.0673], ["N", 0.8333, 0.1667, 0.0673], ["Ga", 0.0, 0.5, 0.1079], ["Ga", 0.1667, 0.8333, 0.1079], ["Ga", 0.0, 0.0, 0.1079], ["Ga", 0.1667, 0.3333, 0.1079], ["Ga", 0.3333, 0.6667, 0.1079], ["Ga", 0.3333, 0.1667, 0.1079], ["Ga", 0.5, 0.5, 0.1079], ["Ga", 0.6667, 0.8333, 0.1079], ["Ga", 0.5, 0.0, 0.1079], ["Ga", 0.6667, 0.3333, 0.1079], ["Ga", 0.8333, 0.6667, 0.1079], ["Ga", 0.8333, 0.1667, 0.1079], ["N", 0.1667, 0.6667, 0.1212], ["N", 0.3333, 1.0, 0.1212], ["N", 0.1667, 0.1667, 0.1212], ["N", 0.3333, 0.5, 0.1212], ["N", 0.5, 0.8333, 0.1212], ["N", 0.5, 0.3333, 0.1212], ["N", 0.6667, 0.6667, 0.1212], ["N", 0.8333, 1.0, 0.1212], ["N", 0.6667, 0.1667, 0.1212], ["N", 0.8333, 0.5, 0.1212], ["N", 0.0, 0.8333, 0.1212], ["N", 1.0, 0.3333, 0.1212], ["Ga", 0.1667, 0.6667, 0.1619], ["Ga", 0.3333, 1.0, 0.1619], ["Ga", 0.1667, 0.1667, 0.1619], ["Ga", 0.3333, 0.5, 0.1619], ["Ga", 0.5, 0.8333, 0.1619], ["Ga", 0.5, 0.3333, 0.1619], ["Ga", 0.6667, 0.6667, 0.1619], ["Ga", 0.8333, 1.0, 0.1619], ["Ga", 0.6667, 0.1667, 0.1619], ["Ga", 0.8333, 0.5, 0.1619], ["Ga", 0.0, 0.8333, 0.1619], ["Ga", 1.0, 0.3333, 0.1619], ["N", 0.0, 0.5, 0.1752], ["N", 0.1667, 0.8333, 0.1752], ["N", 0.0, 0.0, 0.1752], ["N", 0.1667, 0.3333, 0.1752], ["N", 0.3333, 0.6667, 0.1752], ["N", 0.3333, 0.1667, 0.1752], ["N", 0.5, 0.5, 0.1752], ["N", 0.6667, 0.8333, 0.1752], ["N", 0.5, 0.0, 0.1752], ["N", 0.6667, 0.3333, 0.1752], ["N", 0.8333, 0.6667, 0.1752], ["N", 0.8333, 0.1667, 0.1752], ["Ga", 0.0, 0.5, 0.2159], ["Ga", 0.1667, 0.8333, 0.2159], ["Ga", 0.0, 0.0, 0.2159], ["Ga", 0.1667, 0.3333, 0.2159], ["Ga", 0.3333, 0.6667, 0.2159], ["Ga", 0.3333, 0.1667, 0.2159], ["Ga", 0.5, 0.5, 0.2159], ["Ga", 0.6667, 0.8333, 0.2159], ["Ga", 0.5, 0.0, 0.2159], ["Ga", 0.6667, 0.3333, 0.2159], ["Ga", 0.8333, 0.6667, 0.2159], ["Ga", 0.8333, 0.1667, 0.2159], ["N", 0.1667, 0.6667, 0.2292], ["N", 0.3333, 1.0, 0.2292], ["N", 0.1667, 0.1667, 0.2292], ["N", 0.3333, 0.5, 0.2292], ["N", 0.5, 0.8333, 0.2292], ["N", 0.5, 0.3333, 0.2292], ["N", 0.6667, 0.6667, 0.2292], ["N", 0.8333, 1.0, 0.2292], ["N", 0.6667, 0.1667, 0.2292], ["N", 0.8333, 0.5, 0.2292], ["N", 0.0, 0.8333, 0.2292], ["N", 1.0, 0.3333, 0.2292], ["H", 0.3333, 1.0, 0.2504], ["H", 0.1667, 0.1667, 0.2504], ["H", 0.3333, 0.5, 0.2504], ["H", 0.5, 0.8333, 0.2504], ["H", 0.6667, 0.6667, 0.2504], ["H", 0.6667, 0.1667, 0.2504], ["H", 0.8333, 0.5, 0.2504], ["H", 0.0, 0.8333, 0.2504], ["H", 1.0, 0.3333, 0.2504], ["O", 0.163, 0.8638, 0.621], ["Ge", 0.2956, 0.2952, 0.6439], ["O", 0.345, 0.2004, 0.9625], ["O", 0.5297, 0.5743, 0.8421], ["O", 0.2211, 0.5359, 0.9104], ["O", 0.1331, 0.9118, 0.7158], ["B", 0.3746, 0.5447, 0.6727], ["O", 0.1172, 0.4645, 0.7087], ["O", 0.9754, 0.8716, 0.7652], ["O", 0.2044, 0.3503, 0.9601], ["B", 0.8991, 0.5591, 0.726], ["Ge", 0.9834, 0.2876, 0.8374], ["O", 0.3316, 0.7007, 0.959], ["O", 0.2992, 0.9831, 0.6709], ["O", 0.3512, 0.5454, 0.8039], ["Ge", 0.7688, 0.2897, 0.6995], ["Ge", 0.0029, 0.139, 0.6447], ["O", 0.6642, 0.7785, 0.6228], ["B", 0.9213, 0.5416, 0.9124], ["O", 0.089, 0.6125, 0.8728], ["Ge", 0.9679, 0.845, 0.7293], ["O", 0.8875, 0.1953, 0.6227], ["O", 0.3624, 0.6674, 0.8595], ["O", 0.4529, 0.8377, 0.6602], ["O", 0.6358, 0.1701, 0.7514], ["O", 0.8638, 0.7048, 0.6183], ["O", 0.3046, 0.1501, 0.6212], ["O", 0.0384, 0.339, 0.666], ["O", 0.4608, 0.1195, 0.7989], ["O", 0.9018, 0.2529, 0.7078], ["Ge", 0.9557, 0.0079, 0.9269], ["O", 0.9796, 0.0225, 0.9627], ["O", 0.0028, 0.4957, 0.6211], ["O", 0.0218, 0.5749, 0.7367], ["O", 0.637, 0.0189, 0.8639], ["O", 0.5037, 0.9919, 0.9631], ["O", 0.6427, 0.3132, 0.9587], ["Ge", 0.2035, 0.5484, 0.8732], ["O", 0.5049, 0.0602, 0.6217], ["Ge", 0.9678, 0.6625, 0.864], ["Ge", 0.4636, 0.6858, 0.8282], ["O", 0.8844, 0.595, 0.8325], ["O", 0.1734, 0.4997, 0.7563], ["O", 0.8721, 0.6661, 0.7236], ["B", 0.0233, 0.3507, 0.6949], ["O", 0.2314, 0.1311, 0.7745], ["Ge", 0.1293, 0.9535, 0.7835], ["O", 0.5221, 0.8582, 0.9128], ["O", 0.4309, 0.8187, 0.8109], ["O", 0.7877, 0.3359, 0.664], ["Ge", 0.7751, 0.9258, 0.6928], ["Ge", 0.6316, 0.1782, 0.7877], ["O", 0.1161, 0.1483, 0.9146], ["Ge", 0.6668, 0.0079, 0.8984], ["Ge", 0.2673, 0.8001, 0.8085], ["Ge", 0.714, 0.0004, 0.8329], ["O", 0.4037, 0.0785, 0.7318], ["O", 0.6297, 0.9245, 0.709], ["Ge", 0.0074, 0.7761, 0.9446], ["O", 0.5978, 0.1591, 0.7032], ["B", 0.1017, 0.5118, 0.7348], ["O", 0.8541, 0.05, 0.6663], ["O", 0.8593, 0.3363, 0.8475], ["Ge", 0.0135, 0.8558, 0.633], ["Ge", 0.9193, 0.3515, 0.6418], ["O", 0.4092, 0.6191, 0.697], ["Ge", 0.4673, 0.7987, 0.695], ["Ge", 0.5968, 0.4026, 0.6402], ["Ge", 0.3764, 0.22, 0.7959], ["Ge", 0.5065, 0.8492, 0.9487], ["Ge", 0.3961, 0.0855, 0.6433], ["O", 0.5506, 0.5045, 0.9647], ["O", 0.6966, 0.081, 0.8031], ["O", 0.8581, 0.5814, 0.8935], ["O", 0.6946, 0.3679, 0.6174], ["O", 0.8231, 0.0158, 0.9093], ["O", 0.0534, 0.336, 0.8039], ["O", 0.829, 0.2015, 0.9622], ["O", 0.0824, 0.9542, 0.8184], ["O", 0.9658, 0.8579, 0.9186], ["O", 0.1622, 0.2984, 0.6215], ["B", 0.1162, 0.8928, 0.8389], ["O", 0.0498, 0.6537, 0.9253], ["O", 0.4079, 0.3371, 0.9189], ["O", 0.6844, 0.5499, 0.6597], ["O", 0.8903, 0.9398, 0.7186], ["O", 0.1497, 0.1566, 0.663], ["O", 0.7547, 0.3545, 0.7947], ["O", 0.1621, 0.8623, 0.9629], ["O", 0.9217, 0.8246, 0.6637], ["O", 0.6484, 0.8228, 0.8296], ["O", 0.355, 0.5957, 0.6479], ["O", 0.3378, 0.8187, 0.7125], ["Ge", 0.5024, 0.4211, 0.8284], ["O", 0.6724, 0.7621, 0.6779], ["Ge", 0.7413, 0.7223, 0.6484], ["O", 0.6571, 0.1498, 0.9128], ["Ge", 0.7533, 0.26, 0.9391], ["O", 0.0297, 0.8408, 0.862], ["O", 0.3486, 0.7547, 0.6167], ["O", 0.3398, 0.2592, 0.8298], ["O", 0.0644, 0.4926, 0.9659], ["O", 0.2254, 0.8675, 0.8377], ["Ge", 0.1702, 0.5892, 0.9394], ["B", 0.5444, 0.1346, 0.7299], ["B", 0.3874, 0.7304, 0.6416], ["O", 0.6288, 0.8143, 0.9632], ["O", 0.1221, 0.3753, 0.8614], ["O", 0.9923, 0.0006, 0.6195], ["O", 0.8963, 0.105, 0.8403], ["O", 0.6213, 0.3776, 0.8445], ["O", 0.4761, 0.2566, 0.6598], ["O", 0.8605, 0.6603, 0.9628], ["Ge", 0.5073, 0.3508, 0.9486], ["O", 0.1418, 0.6193, 0.8083], ["O", 0.8765, 0.4137, 0.9226], ["Ge", 0.778, 0.4132, 0.8291], ["O", 0.4646, 0.4265, 0.6213], ["Ge", 0.2441, 0.2548, 0.9375], ["Ge", 0.2986, 0.9518, 0.707], ["Ge", 0.1845, 0.502, 0.7927], ["O", 0.7904, 0.4327, 0.7181], ["O", 0.2244, 0.8665, 0.7793], ["O", 0.3555, 0.413, 0.6725], ["O", 0.5101, 0.3957, 0.7911]]}, "structure_after_r2scan": {"lattice_angstrom": [[9.567, 5.524, 0.0], [-9.567, 5.524, 0.0], [0.0, 0.0, 48.121]], "sites_fractional": [["Ga", 0.0002, 0.4994, 0.5829], ["Ga", 0.1675, 0.8325, 0.583], ["Ga", 0.0005, 0.002, 0.5803], ["Ga", 0.1674, 0.3328, 0.583], ["Ga", 0.3357, 0.6726, 0.5834], ["Ga", 0.3313, 0.1618, 0.5827], ["Ga", 0.4962, 0.491, 0.5837], ["Ga", 0.6668, 0.8232, 0.5857], ["Ga", 0.4986, 0.9986, 0.5858], ["Ga", 0.6678, 0.3334, 0.5807], ["Ga", 0.8348, 0.6652, 0.5809], ["Ga", 0.8374, 0.1672, 0.5834], ["N", 0.1657, 0.6662, 0.5697], ["N", 0.3341, 0.9975, 0.5698], ["N", 0.1687, 0.1675, 0.5689], ["N", 0.3344, 0.5023, 0.5713], ["N", 0.5082, 0.8376, 0.5706], ["N", 0.4967, 0.3272, 0.5689], ["N", 0.6626, 0.6572, 0.5697], ["N", 0.8297, 0.9969, 0.5706], ["N", 0.6699, 0.1649, 0.5707], ["N", 0.8371, 0.5009, 0.5683], ["N", 0.0019, 0.8354, 0.5686], ["N", 0.0021, 0.3327, 0.5696], ["Ga", 0.1663, 0.6667, 0.5293], ["Ga", 0.3339, 0.9996, 0.5294], ["Ga", 0.1676, 0.1672, 0.5287], ["Ga", 0.3337, 0.5009, 0.5298], ["Ga", 0.5022, 0.8351, 0.5301], ["Ga", 0.4993, 0.3327, 0.5288], ["Ga", 0.6656, 0.6655, 0.5293], ["Ga", 0.8314, 0.9991, 0.5296], ["Ga", 0.6667, 0.1654, 0.5298], ["Ga", 0.8344, 0.5005, 0.5285], ["Ga", 0.0009, 0.8336, 0.5286], ["Ga", 0.0002, 0.3334, 0.5292], ["N", 0.0, 0.5, 0.5158], ["N", 0.1667, 0.8333, 0.5158], ["N", 0.0, 0.0, 0.5158], ["N", 0.1667, 0.3333, 0.5158], ["N", 0.3333, 0.6667, 0.5158], ["N", 0.3333, 0.1667, 0.5158], ["N", 0.5, 0.5, 0.5158], ["N", 0.6667, 0.8333, 0.5158], ["N", 0.5, 0.0, 0.5158], ["N", 0.6667, 0.3333, 0.5158], ["N", 0.8333, 0.6667, 0.5158], ["N", 0.8333, 0.1667, 0.5158], ["Ga", 0.0, 0.5, 0.4751], ["Ga", 0.1667, 0.8333, 0.4751], ["Ga", 0.0, 0.0, 0.4751], ["Ga", 0.1667, 0.3333, 0.4751], ["Ga", 0.3333, 0.6667, 0.4751], ["Ga", 0.3333, 0.1667, 0.4751], ["Ga", 0.5, 0.5, 0.4751], ["Ga", 0.6667, 0.8333, 0.4751], ["Ga", 0.5, 0.0, 0.4751], ["Ga", 0.6667, 0.3333, 0.4751], ["Ga", 0.8333, 0.6667, 0.4751], ["Ga", 0.8333, 0.1667, 0.4751], ["N", 0.1667, 0.6667, 0.4618], ["N", 0.3333, 1.0, 0.4618], ["N", 0.1667, 0.1667, 0.4618], ["N", 0.3333, 0.5, 0.4618], ["N", 0.5, 0.8333, 0.4618], ["N", 0.5, 0.3333, 0.4618], ["N", 0.6667, 0.6667, 0.4618], ["N", 0.8333, 1.0, 0.4618], ["N", 0.6667, 0.1667, 0.4618], ["N", 0.8333, 0.5, 0.4618], ["N", 0.0, 0.8333, 0.4618], ["N", 1.0, 0.3333, 0.4618], ["Ga", 0.1667, 0.6667, 0.4211], ["Ga", 0.3333, 1.0, 0.4211], ["Ga", 0.1667, 0.1667, 0.4211], ["Ga", 0.3333, 0.5, 0.4211], ["Ga", 0.5, 0.8333, 0.4211], ["Ga", 0.5, 0.3333, 0.4211], ["Ga", 0.6667, 0.6667, 0.4211], ["Ga", 0.8333, 1.0, 0.4211], ["Ga", 0.6667, 0.1667, 0.4211], ["Ga", 0.8333, 0.5, 0.4211], ["Ga", 0.0, 0.8333, 0.4211], ["Ga", 1.0, 0.3333, 0.4211], ["N", 0.0, 0.5, 0.4078], ["N", 0.1667, 0.8333, 0.4078], ["N", 0.0, 0.0, 0.4078], ["N", 0.1667, 0.3333, 0.4078], ["N", 0.3333, 0.6667, 0.4078], ["N", 0.3333, 0.1667, 0.4078], ["N", 0.5, 0.5, 0.4078], ["N", 0.6667, 0.8333, 0.4078], ["N", 0.5, 0.0, 0.4078], ["N", 0.6667, 0.3333, 0.4078], ["N", 0.8333, 0.6667, 0.4078], ["N", 0.8333, 0.1667, 0.4078], ["Ga", 0.0, 0.5, 0.3672], ["Ga", 0.1667, 0.8333, 0.3672], ["Ga", 0.0, 0.0, 0.3672], ["Ga", 0.1667, 0.3333, 0.3672], ["Ga", 0.3333, 0.6667, 0.3672], ["Ga", 0.3333, 0.1667, 0.3672], ["Ga", 0.5, 0.5, 0.3672], ["Ga", 0.6667, 0.8333, 0.3672], ["Ga", 0.5, 0.0, 0.3672], ["Ga", 0.6667, 0.3333, 0.3672], ["Ga", 0.8333, 0.6667, 0.3672], ["Ga", 0.8333, 0.1667, 0.3672], ["N", 0.1667, 0.6667, 0.3539], ["N", 0.3333, 1.0, 0.3539], ["N", 0.1667, 0.1667, 0.3539], ["N", 0.3333, 0.5, 0.3539], ["N", 0.5, 0.8333, 0.3539], ["N", 0.5, 0.3333, 0.3539], ["N", 0.6667, 0.6667, 0.3539], ["N", 0.8333, 1.0, 0.3539], ["N", 0.6667, 0.1667, 0.3539], ["N", 0.8333, 0.5, 0.3539], ["N", 0.0, 0.8333, 0.3539], ["N", 1.0, 0.3333, 0.3539], ["H", 0.3333, 1.0, 0.3327], ["H", 0.1667, 0.1667, 0.3327], ["H", 0.3333, 0.5, 0.3327], ["H", 0.5, 0.8333, 0.3327], ["H", 0.6667, 0.6667, 0.3327], ["H", 0.6667, 0.1667, 0.3327], ["H", 0.8333, 0.5, 0.3327], ["H", 0.0, 0.8333, 0.3327], ["H", 1.0, 0.3333, 0.3327], ["Ga", 0.0054, 0.5007, 0.0009], ["Ga", 0.1651, 0.8395, 0.0006], ["Ga", 0.9939, 0.0018, 0.9999], ["Ga", 0.1671, 0.3352, 0.9975], ["Ga", 0.3295, 0.6694, 0.0001], ["Ga", 0.3302, 0.1674, 0.0013], ["Ga", 0.5044, 0.505, 0.0008], ["Ga", 0.6633, 0.8331, 0.0003], ["Ga", 0.4988, 0.0003, 0.0006], ["Ga", 0.6657, 0.3328, 0.0013], ["Ga", 0.8342, 0.6677, 0.9999], ["Ga", 0.8319, 0.17, 0.9996], ["N", 0.1667, 0.6728, 0.0137], ["N", 0.3337, 0.0034, 0.0134], ["N", 0.1641, 0.1679, 0.0128], ["N", 0.334, 0.5035, 0.012], ["N", 0.4956, 0.8322, 0.014], ["N", 0.5, 0.3336, 0.0138], ["N", 0.6704, 0.6703, 0.0138], ["N", 0.828, 0.0022, 0.0132], ["N", 0.6648, 0.1678, 0.0136], ["N", 0.8345, 0.498, 0.0125], ["N", 0.9975, 0.8373, 0.0137], ["N", 0.0018, 0.3316, 0.0135], ["Ga", 0.1671, 0.6679, 0.0541], ["Ga", 0.3335, 0.0004, 0.054], ["Ga", 0.1658, 0.167, 0.0536], ["Ga", 0.3329, 0.5003, 0.0533], ["Ga", 0.4994, 0.8329, 0.0541], ["Ga", 0.5001, 0.3333, 0.0543], ["Ga", 0.6677, 0.6677, 0.054], ["Ga", 0.8325, 0.0004, 0.0537], ["Ga", 0.6667, 0.1666, 0.0541], ["Ga", 0.8338, 0.4999, 0.0538], ["Ga", 0.9996, 0.8342, 0.0539], ["Ga", 0.0006, 0.3324, 0.0537], ["N", 0.0, 0.5, 0.0673], ["N", 0.1667, 0.8333, 0.0673], ["N", 0.0, 0.0, 0.0673], ["N", 0.1667, 0.3333, 0.0673], ["N", 0.3333, 0.6667, 0.0673], ["N", 0.3333, 0.1667, 0.0673], ["N", 0.5, 0.5, 0.0673], ["N", 0.6667, 0.8333, 0.0673], ["N", 0.5, 0.0, 0.0673], ["N", 0.6667, 0.3333, 0.0673], ["N", 0.8333, 0.6667, 0.0673], ["N", 0.8333, 0.1667, 0.0673], ["Ga", 0.0, 0.5, 0.1079], ["Ga", 0.1667, 0.8333, 0.1079], ["Ga", 0.0, 0.0, 0.1079], ["Ga", 0.1667, 0.3333, 0.1079], ["Ga", 0.3333, 0.6667, 0.1079], ["Ga", 0.3333, 0.1667, 0.1079], ["Ga", 0.5, 0.5, 0.1079], ["Ga", 0.6667, 0.8333, 0.1079], ["Ga", 0.5, 0.0, 0.1079], ["Ga", 0.6667, 0.3333, 0.1079], ["Ga", 0.8333, 0.6667, 0.1079], ["Ga", 0.8333, 0.1667, 0.1079], ["N", 0.1667, 0.6667, 0.1212], ["N", 0.3333, 1.0, 0.1212], ["N", 0.1667, 0.1667, 0.1212], ["N", 0.3333, 0.5, 0.1212], ["N", 0.5, 0.8333, 0.1212], ["N", 0.5, 0.3333, 0.1212], ["N", 0.6667, 0.6667, 0.1212], ["N", 0.8333, 1.0, 0.1212], ["N", 0.6667, 0.1667, 0.1212], ["N", 0.8333, 0.5, 0.1212], ["N", 0.0, 0.8333, 0.1212], ["N", 1.0, 0.3333, 0.1212], ["Ga", 0.1667, 0.6667, 0.1619], ["Ga", 0.3333, 1.0, 0.1619], ["Ga", 0.1667, 0.1667, 0.1619], ["Ga", 0.3333, 0.5, 0.1619], ["Ga", 0.5, 0.8333, 0.1619], ["Ga", 0.5, 0.3333, 0.1619], ["Ga", 0.6667, 0.6667, 0.1619], ["Ga", 0.8333, 1.0, 0.1619], ["Ga", 0.6667, 0.1667, 0.1619], ["Ga", 0.8333, 0.5, 0.1619], ["Ga", 0.0, 0.8333, 0.1619], ["Ga", 1.0, 0.3333, 0.1619], ["N", 0.0, 0.5, 0.1752], ["N", 0.1667, 0.8333, 0.1752], ["N", 0.0, 0.0, 0.1752], ["N", 0.1667, 0.3333, 0.1752], ["N", 0.3333, 0.6667, 0.1752], ["N", 0.3333, 0.1667, 0.1752], ["N", 0.5, 0.5, 0.1752], ["N", 0.6667, 0.8333, 0.1752], ["N", 0.5, 0.0, 0.1752], ["N", 0.6667, 0.3333, 0.1752], ["N", 0.8333, 0.6667, 0.1752], ["N", 0.8333, 0.1667, 0.1752], ["Ga", 0.0, 0.5, 0.2159], ["Ga", 0.1667, 0.8333, 0.2159], ["Ga", 0.0, 0.0, 0.2159], ["Ga", 0.1667, 0.3333, 0.2159], ["Ga", 0.3333, 0.6667, 0.2159], ["Ga", 0.3333, 0.1667, 0.2159], ["Ga", 0.5, 0.5, 0.2159], ["Ga", 0.6667, 0.8333, 0.2159], ["Ga", 0.5, 0.0, 0.2159], ["Ga", 0.6667, 0.3333, 0.2159], ["Ga", 0.8333, 0.6667, 0.2159], ["Ga", 0.8333, 0.1667, 0.2159], ["N", 0.1667, 0.6667, 0.2292], ["N", 0.3333, 1.0, 0.2292], ["N", 0.1667, 0.1667, 0.2292], ["N", 0.3333, 0.5, 0.2292], ["N", 0.5, 0.8333, 0.2292], ["N", 0.5, 0.3333, 0.2292], ["N", 0.6667, 0.6667, 0.2292], ["N", 0.8333, 1.0, 0.2292], ["N", 0.6667, 0.1667, 0.2292], ["N", 0.8333, 0.5, 0.2292], ["N", 0.0, 0.8333, 0.2292], ["N", 1.0, 0.3333, 0.2292], ["H", 0.3333, 1.0, 0.2504], ["H", 0.1667, 0.1667, 0.2504], ["H", 0.3333, 0.5, 0.2504], ["H", 0.5, 0.8333, 0.2504], ["H", 0.6667, 0.6667, 0.2504], ["H", 0.6667, 0.1667, 0.2504], ["H", 0.8333, 0.5, 0.2504], ["H", 0.0, 0.8333, 0.2504], ["H", 1.0, 0.3333, 0.2504], ["O", 0.1603, 0.8631, 0.6211], ["Ge", 0.2903, 0.2949, 0.6434], ["O", 0.3472, 0.1989, 0.9622], ["O", 0.5215, 0.5709, 0.8448], ["O", 0.2221, 0.5312, 0.9105], ["O", 0.1299, 0.9098, 0.715], ["B", 0.3738, 0.5399, 0.6731], ["O", 0.1151, 0.4733, 0.7095], ["O", 0.9809, 0.8829, 0.7657], ["O", 0.2058, 0.3476, 0.9598], ["B", 0.8949, 0.5609, 0.7272], ["Ge", 0.982, 0.2833, 0.8373], ["O", 0.3332, 0.7003, 0.9587], ["O", 0.3009, 0.9838, 0.6713], ["O", 0.3516, 0.5457, 0.8041], ["Ge", 0.7673, 0.2926, 0.6996], ["Ge", 0.9953, 0.1333, 0.645], ["O", 0.6622, 0.7782, 0.6225], ["B", 0.9238, 0.5383, 0.9126], ["O", 0.0819, 0.6029, 0.8744], ["Ge", 0.9682, 0.8479, 0.7303], ["O", 0.8881, 0.1963, 0.6233], ["O", 0.3565, 0.668, 0.8594], ["O", 0.4496, 0.8331, 0.6608], ["O", 0.636, 0.1758, 0.752], ["O", 0.8617, 0.7053, 0.6183], ["O", 0.308, 0.1526, 0.6221], ["O", 0.0413, 0.3483, 0.6668], ["O", 0.4625, 0.1183, 0.8007], ["O", 0.9019, 0.2593, 0.7082], ["Ge", 0.9556, 0.0046, 0.9267], ["O", 0.9785, 0.0187, 0.9625], ["O", 0.0016, 0.4953, 0.621], ["O", 0.0145, 0.5733, 0.739], ["O", 0.6362, 0.012, 0.8631], ["O", 0.5065, 0.9915, 0.9628], ["O", 0.6445, 0.3118, 0.958], ["Ge", 0.2007, 0.5437, 0.8731], ["O", 0.5043, 0.0593, 0.6218], ["Ge", 0.9651, 0.6583, 0.8648], ["Ge", 0.4613, 0.6835, 0.8288], ["O", 0.8849, 0.5909, 0.8332], ["O", 0.1731, 0.5021, 0.7569], ["O", 0.8689, 0.6687, 0.7256], ["B", 0.0235, 0.3589, 0.6955], ["O", 0.2373, 0.1351, 0.7766], ["Ge", 0.132, 0.957, 0.7849], ["O", 0.5233, 0.8564, 0.9125], ["O", 0.4294, 0.8182, 0.812], ["O", 0.7861, 0.3362, 0.6639], ["Ge", 0.7707, 0.9245, 0.6935], ["Ge", 0.631, 0.1761, 0.7883], ["O", 0.1164, 0.1447, 0.9144], ["Ge", 0.6675, 0.0048, 0.8976], ["Ge", 0.2652, 0.798, 0.8097], ["Ge", 0.7143, 0.9953, 0.8319], ["O", 0.4029, 0.0701, 0.7324], ["O", 0.6234, 0.9193, 0.7098], ["Ge", 0.0094, 0.7745, 0.9444], ["O", 0.5988, 0.1572, 0.7038], ["B", 0.0983, 0.5154, 0.736], ["O", 0.85, 0.0512, 0.6673], ["O", 0.8567, 0.3288, 0.8481], ["Ge", 0.011, 0.8544, 0.6333], ["Ge", 0.9211, 0.354, 0.6424], ["O", 0.4062, 0.613, 0.6975], ["Ge", 0.4619, 0.7921, 0.6956], ["Ge", 0.5967, 0.4034, 0.6406], ["Ge", 0.3797, 0.2207, 0.7987], ["Ge", 0.508, 0.8482, 0.9483], ["Ge", 0.4013, 0.0885, 0.6443], ["O", 0.5524, 0.5025, 0.9646], ["O", 0.6968, 0.0762, 0.8023], ["O", 0.8569, 0.5781, 0.8947], ["O", 0.6955, 0.3735, 0.6172], ["O", 0.8238, 0.0148, 0.9094], ["O", 0.0527, 0.3349, 0.804], ["O", 0.8286, 0.1983, 0.9621], ["O", 0.0814, 0.953, 0.8197], ["O", 0.966, 0.855, 0.9185], ["O", 0.1618, 0.3007, 0.621], ["B", 0.1127, 0.8891, 0.8401], ["O", 0.0517, 0.651, 0.9258], ["O", 0.4085, 0.3357, 0.9185], ["O", 0.6833, 0.5514, 0.66], ["O", 0.888, 0.9393, 0.7189], ["O", 0.1449, 0.1567, 0.6626], ["O", 0.7528, 0.3516, 0.796], ["O", 0.1635, 0.8626, 0.9629], ["O", 0.9193, 0.8264, 0.6638], ["O", 0.6475, 0.8173, 0.8285], ["O", 0.3554, 0.5916, 0.6483], ["O", 0.3291, 0.8097, 0.7123], ["Ge", 0.5032, 0.4201, 0.8316], ["O", 0.6692, 0.7635, 0.6777], ["Ge", 0.7386, 0.7229, 0.6486], ["O", 0.6591, 0.148, 0.912], ["Ge", 0.755, 0.2569, 0.9386], ["O", 0.0245, 0.8359, 0.863], ["O", 0.348, 0.7502, 0.617], ["O", 0.3422, 0.2559, 0.8329], ["O", 0.0709, 0.4908, 0.9665], ["O", 0.2208, 0.8619, 0.8392], ["Ge", 0.1715, 0.5856, 0.9393], ["B", 0.544, 0.1325, 0.7304], ["B", 0.386, 0.7262, 0.6421], ["O", 0.6296, 0.8128, 0.9631], ["O", 0.1207, 0.3706, 0.8615], ["O", 0.9894, 0.9997, 0.6196], ["O", 0.8961, 0.1002, 0.8396], ["O", 0.6243, 0.3785, 0.8472], ["O", 0.4854, 0.2569, 0.6607], ["O", 0.8634, 0.6584, 0.9629], ["Ge", 0.5087, 0.3498, 0.948], ["O", 0.1405, 0.617, 0.8095], ["O", 0.8833, 0.4104, 0.9227], ["Ge", 0.7763, 0.4087, 0.8303], ["O", 0.4647, 0.4261, 0.6213], ["Ge", 0.2449, 0.2518, 0.9372], ["Ge", 0.2961, 0.9471, 0.7072], ["Ge", 0.184, 0.5019, 0.7932], ["O", 0.7884, 0.4378, 0.7172], ["O", 0.2228, 0.8657, 0.7806], ["O", 0.3564, 0.4085, 0.6724], ["O", 0.5126, 0.397, 0.7944]]}, "definitions": "The barrier for holes is the channel's valence edge less the insulator's, and that for electrons is the insulator's conduction edge less the channel's. By our own rule, the glass's valence edge passes over one filled level for every 20 anions, which in oxides usually puts it 0.2 to 0.7 eV under the highest, and with nitrogen can put it further. Its conduction edge passes over up to as many empty levels that are spread over fewer than ten atoms.", "run_times": ["r²SCAN and HSE06 on the channel's crystal (4 atoms): 11 s on 16 vCPUs (Intel Xeon).", "melt, quench and vibrations of the glass with PET-MAD, 6 runs (116 atoms): 2,607 to 2,742 s each on 4 vCPUs (AMD EPYC).", "r²SCAN relaxation of the glass in the DFT code, 6 runs (116 atoms): 144 to 982 s each on 16 vCPUs (AMD EPYC, Intel Xeon).", "levels of the glass in the DFT code, once with HSE06 and twice with dielectric-dependent PBE0, 6 runs (116 atoms): 396 to 903 s each on 16 vCPUs (AMD EPYC, Intel Xeon).", "melt and quench of the insulator on the channel with PET-MAD, 10 runs (293 atoms): 1,197 to 1,933 s each on 16 vCPUs (AMD EPYC).", "r²SCAN relaxation of the stack in the DFT code, 10 runs (383 atoms): 331 to 1,830 s each on 16 vCPUs (AMD EPYC, Intel Xeon)."]}